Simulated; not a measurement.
{"formula": "PtSn", "space_group": "P6_3/mmc", "property": "plasma frequency and Fermi velocity", "method": {"name": "r²SCAN", "program": "The DFT code and BoltzTraP2 26.3.1", "known_error": "In our tests on 28 metals, its plasma frequencies missed the measured ones by 13% in the median and were mostly too high, most of all in the magnets Fe and FeSn, at 1.7 and 2.6 times the measured."}, "notes": ["BoltzTraP2 interpolated the bands from 1248 irreducible k-points. The sums over the Fermi surface are at 300 K, without spin–orbit coupling. The plasma frequency is Drude's, unscreened. All electrons are taken to have one mean free path λ, which isn't calculated. Correlations that make electrons heavier are left out."], "values": {"plasma_frequency_eV": 7.44, "rms_fermi_velocity_1e5_m_per_s": 11.2, "resistivity_times_mean_free_path_1e-16_ohm_m2": 10.2, "lowest_plasma_frequency_eV": 5.94, "highest_plasma_frequency_eV": 8.09, "resistivity_times_mean_free_path_along_best_axis_1e-16_ohm_m2": 8.64, "resistivity_times_mean_free_path_along_worst_axis_1e-16_ohm_m2": 16.1}, "structure": {"cell": {"a": 4.138, "c": 5.475}, "sites": [["Pt", "2a", 0, 0, 0], ["Sn", "2c", "1/3", "2/3", 0.25]], "relaxed_in": "r²SCAN", "starting_structure": "a measured one from the Crystallography Open Database"}, "ground_state": {"method": "r²SCAN", "program": "dft", "energy_above_hull_meV_per_atom": 0, "magnetic_order": "none"}, "notes_on_the_results": {"notes": ["The plasma frequency is 8.09 eV in the ab plane and 5.94 along c, with a root mean square of 7.44.", "The resistivity times λ is 8.64 × 10⁻¹⁶ Ω m² in the ab plane and 16.1 along c, with a harmonic mean of 10.2."]}, "run_times": {"this_property": ["r²SCAN single point with band energies, 6 runs (4 atoms, 700 k-points): from 9 s (bands at 80 k-points) to 18 s (bands at 320 k-points) on 4 vCPUs, summing to 89 s.", "r²SCAN single point with band energies (4 atoms, 700 k-points, bands at 1,248 k-points): 19 s on 16 vCPUs (Intel Xeon).", "BoltzTraP2, band interpolation and Boltzmann transport, 4 runs (4 atoms, 4 bands): from 12 s (210 irreducible k-points) to 28 s (1,248 irreducible k-points) on 4 vCPUs (AMD EPYC), summing to 72 s.", "Together these used 16 vCPU-minutes."]}}